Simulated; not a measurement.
{"formula": "LiBa2ReN4", "space_group": "P2_1/m", "property": "point defect", "of": {"defect": "interstitial Ba"}, "method": {"name": "HSE06 supercell at one k-point, with the atoms held where r²SCAN left them after a search in PBEsol, and corrected for its size", "program": "VASP 6.6.1, with our DFT code for the band gap and the permittivities, and pydefect 0.10.1 for the correction"}, "notes": ["Charges from +2 to 0 were calculated, in a supercell of 64 atoms whose images lie 10.1 Å apart. There, at one mean-value k-point, away from Γ, VASP relaxed seven defect structures with PBEsol, and then, with r²SCAN, the best at each charge that the defect held. A relaxation stops, often at its first step in the second functional, once it is predicted to gain under 4 meV more in the first or 8 meV in the second, and that gain is counted. One that runs out of steps may have up to 50 meV left. The size correction (after Kumagai and Oba) uses a static permittivity of 12.5 to 14.1 by axis.", "Only its likeliest places were calculated, so a lower one may have been missed. Only the nearest neighbours are listed, so longer bonds may be left out.", "The remaining notes are on the crystal's structure and ground state.", "The gap in r²SCAN is typically 20 to 30% too narrow, by our tests."], "caution": "Some of these results are doubtful; see the notes after them.", "values": {"host_band_gap_eV": 2.82, "stable_charges": [2, 1, 0], "further_charges_may_be_stable": true, "transition_levels": [{"charges": "+2/+1", "above_valence_band_eV": 2.61, "below_conduction_band_eV": 0.21, "kind": "shallow donor"}, {"charges": "+1/0", "above_valence_band_eV": 2.77, "below_conduction_band_eV": 0.05, "kind": "shallow donor"}]}, "structure": {"cell": {"a": 6.54, "b": 6.002, "c": 7.485, "beta": 109.71}, "sites": [["Li", "2e", 0.15, 0.25, 0.3644], ["Ba", "2e", 0.6912, 0.25, 0.4217], ["Ba", "2e", 0.7647, 0.25, 0.946], ["Re", "2e", 0.2073, 0.25, 0.7861], ["N", "2e", 0.3727, 0.25, 0.0337], ["N", "2e", 0.3793, 0.25, 0.6343], ["N", "4f", 0.032, 0.0077, 0.7347]], "relaxed_in": "r²SCAN", "starting_structure": "a calculated one from the Materials Project"}, "ground_state": {"method": "r²SCAN", "program": "our DFT code", "energy_above_hull_meV_per_atom": 0, "magnetic_order": "none"}, "notes_on_the_results": {"notes": ["VASP then ran HSE06 on two of the defect's structures and on the perfect cell, with the atoms held. Those are the states that were stable in r²SCAN or might become so, and the hybrid hasn't tested any other charge. The valence-band top is the perfect cell's highest level, moved by r²SCAN's step from its k-point to the true top, and the gap of 2.8 eV is HSE06's by our DFT code. These values leave out spin–orbit coupling, which hardly changes the ground state's gap.", "As the Fermi level rises through the gap, the defect's charge goes from +2 to +1, then 0. (+2/+1) is shallow: no deeper state of its electron was found, and a hydrogen-like model with a calculated band mass of 0.69 free-electron masses binds it by roughly 0.21 eV. (+1/0) is shallow: no deeper state of its electron was found, and a hydrogen-like model with a calculated band mass of 0.69 free-electron masses binds it by roughly 0.052 eV. No negative state was found to be stable in the gap.", "Counting from the valence-band top, the study from r²SCAN's energies, in the same gap, has (+2/+1) shallow, about 0.21 eV from the conduction-band bottom by a hydrogen-like model; (+1/0) shallow, about 0.052 eV from the conduction-band bottom by a hydrogen-like model.", "At a charge of +2, it has 4 N at 2.46 to 2.67 Å and 1 Li at 2.83 Å, and one Li atom has moved 1.7 Å away from it.", "In HSE06 some of the charge is in a band at a charge of +1, so that state is left out.", "No run was made at a negative charge, since the search stops where PBEsol shows no level of the defect's own for more electrons, so such a state isn't ruled out.", "These further numbers aren't settled. A state at a charge of +1 isn't counted, since some of the charge is in a band. If it is counted, then by HSE06's own states, at +2 and +1, (+2/+1) lies 0.37 eV below the conduction-band bottom. The energy of so spread an electron depends on the cell. At its one k-point, the perfect crystal's lowest empty level lies 0.07 eV above the conduction-band bottom, and the electron gains up to 0.12 eV by exchange with itself.", "A shallow level's depth isn't the hybrid's own, since the model takes its mass and permittivity from the study in r²SCAN. HSE06 often makes so wide a gap too narrow, by a few tenths of an eV or, in the widest, by over 2 eV, so levels may lie further from one edge or both than is given, and one just inside the true gap may be missed."], "on_the_method": {"known_error": "This sort of defect wasn't checked systematically, but donors' levels deeper than 0.1 eV were 0.3 eV from measured ones on average, and anion vacancies' 0.5 eV."}}, "run_times": {"this_property": ["Our DFT code, r²SCAN single point (16 atoms, 36 k-points): 10 s on 4 vCPUs (AMD EPYC).", "Our DFT code, HSE06 single point with band energies (16 atoms, 36 k-points, bands at 2 k-points): 1.7 min on 16 vCPUs (AMD EPYC).", "Our DFT code, r²SCAN single point with band energies (16 atoms, 80 k-points, bands at 4 k-points): 13 s on 4 vCPUs (AMD EPYC).", "Our DFT code, r²SCAN DFPT Γ-point phonons, permittivity and Born charges with their ground state (16 atoms, 60 k-points, further k-points of its own for the field's response): 42 s on 16 vCPUs (AMD EPYC).", "pydefect, finite-size charge corrections, 8 runs: 2 s each on 4 vCPUs (Intel Xeon), summing to 16 s.", "Its runs, timed or not, include those on the perfect crystal, and the semilocal search for the defect's structures."]}}